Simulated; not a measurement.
{"material": "amorphous Ta₅₄Si₃₄Ti₁₂ oxide", "family": "optical oxide films and glasses", "design": {"base": "Ta", "second": "Si", "second_percent": 34, "third": "Ti", "third_percent": 12, "fourth": null, "fourth_percent": 0}, "nominal_atomic_percent": {"O": 69.42, "Si": 10.4, "Ta": 16.51, "Ti": 3.67}, "method": "One cell of this glass, which learned potentials quenched from the melt and DFT then relaxed. One cell's values scatter about the glass's. Springs kept the hot anions from pairing. So fast a quench leaves more disorder than a real glass has, and the composition may really crystallise or unmix. VASP then calculated the cells in r²SCAN+rVV10 at one k-point, without spin. A cell counts as relaxed if no force is over 0.15 eV/Å. A learned potential proposes how the ions follow a strain or a field, and directions in which it slides are pinned. That can leave one cell's modulus a fifth too high. The moduli are Voigt's averages, an upper bound. Neighbours are counted within 1.32 times the cation's usual distance to its three nearest anions, and their means are over the cations. The mean bond length averages each kind of bond's median. The formation energy is from the elements' crystals and molecules, whose runs had their own cutoff and k-meshes, with no correction. The electrons' responses are plain r²SCAN's. The spectrum is of independent electrons on a finer mesh, with the empty bands raised by HSE06's shift. Tauc's line is fitted where α is 30,000 to 200,000 per cm, and no gap is given where it ends well below the cells' lowest transitions. The index is at 633 nm, from ε∞ in a finite field, with that spectrum's dispersion.", "check_against_measurements": {"summary": "Against measurements on dense films and bulk glasses of oxides and oxynitrides, this method's mean error, and its root-mean-square error in a change, were: density 1% low and 5% (45 cases); Young's modulus 18% low and 21% (29 cases); index 1% high and 3% (34 cases); dielectric constant κ 3% low and 37% (76 cases); Tauc gap 13% low and 23% (31 cases, and 1 with no value). Over amorphous materials of all sorts, they were 1% high and 2% for 50 bond lengths, and 1% high and 13% for 53 coordination numbers. No formation energy or thermal conductivity was compared.", "properties": {"density": {"bar": "met", "least_change_taken_as_resolved": "12%"}, "Young's modulus": {"bar": "missed, with an error in a change of 21% (23% among films), against a bar of 11% and 64% for predicting no change", "least_change_taken_as_resolved": "26%"}, "refractive index": {"bar": "missed, with an error in a change of 4.1% among films, against a bar of 3.5% and 19% for predicting no change", "least_change_taken_as_resolved": "7%"}, "dielectric constant κ": {"bar": "missed, with an error in a change of 37% (45% among films), against a bar of 15% and 90% for predicting no change", "least_change_taken_as_resolved": "57%"}, "Tauc gap": {"bar": "missed, with an error in a change of 23%, against a bar of 9% and 39% for predicting no change", "least_change_taken_as_resolved": "26%"}, "mean bond length": {"bar": "missed, with an error in a change of 2.7% among films, against a bar of 2% and 22% for predicting no change", "least_change_taken_as_resolved": "4%"}, "mean coordination number": {"bar": "missed, with an error in a change of 13% (15% among films), against a bar of 10% and 69% for predicting no change", "least_change_taken_as_resolved": "17%"}}}, "atoms_in_the_cell": {"O": 68, "Si": 10, "Ta": 16, "Ti": 4}, "density_g_per_cm3": 5.064, "youngs_modulus_gpa": 56.138, "mean_coordination": 4.6, "mean_bond_length_angstrom": 1.817, "formation_energy_ev_per_atom": -3.006, "static_dielectric_constant": 9.84, "refractive_index": 1.852, "tauc_gap_ev": 4.992, "bulk_modulus_gpa": 41.85, "shear_modulus_gpa": 21.99, "electronic_dielectric_constant": 3.317, "hse06_gap_between_levels_at_gamma_ev": 4.904, "failures": [], "structure_from_the_learned_potential": {"cubic_cell_side_angstrom": 11.393, "positions_angstrom": {"O": [[0.862, 0.414, 10.289], [4.411, 0.103, 2.204], [3.17, 10.177, 0.347], [9.32, 3.782, 0.556], [4.487, 3.439, 6.256], [1.096, 0.477, 3.478], [8.026, 8.534, 1.795], [4.161, 7.634, 0.297], [1.486, 3.156, 10.258], [9.593, 3.915, 6.247], [4.463, 10.372, 5.245], [5.093, 5.45, 4.357], [5.546, 6.136, 9.744], [7.045, 1.795, 10.388], [7.257, 11.026, 3.918], [5.525, 3.917, 0.119], [10.279, 1.432, 2.499], [9.337, 0.756, 5.719], [10.085, 9.211, 6.266], [10.438, 7.843, 2.582], [7.411, 10.223, 6.514], [10.98, 5.185, 10.494], [3.003, 0.621, 8.563], [6.794, 3.077, 5.581], [0.723, 8.322, 4.738], [7.524, 2.373, 2.381], [5.546, 9.15, 2.835], [4.643, 3.005, 8.907], [2.53, 3.244, 3.66], [7.848, 5.582, 5.121], [7.54, 10.54, 9.048], [5.772, 10.13, 0.35], [5.141, 10.156, 8.032], [0.001, 1.579, 7.923], [8.304, 5.335, 10.018], [8.538, 8.564, 4.466], [3.117, 7.447, 5.576], [3.159, 5.205, 10.669], [3.843, 7.616, 8.316], [8.855, 1.837, 8.207], [4.458, 1.063, 11.171], [9.952, 8.896, 0.106], [9.526, 4.165, 3.635], [1.318, 4.144, 1.531], [9.199, 7.381, 8.583], [1.146, 9.05, 10.762], [9.592, 0.345, 10.844], [10.308, 6.283, 5.073], [5.86, 5.89, 7.287], [6.779, 8.181, 8.055], [1.768, 5.781, 3.596], [5.142, 1.435, 4.332], [0.203, 2.377, 5.409], [5.351, 1.074, 6.901], [2.483, 9.8, 7.076], [1.491, 6.708, 0.473], [2.448, 8.47, 2.503], [3.711, 5.05, 1.947], [7.251, 8.026, 10.779], [2.243, 2.938, 7.646], [2.774, 0.96, 5.809], [10.579, 9.97, 9.018], [10.198, 10.49, 3.79], [0.044, 10.725, 1.406], [0.771, 7.628, 7.78], [6.102, 6.523, 1.311], [3.51, 5.157, 7.978], [9.322, 6.399, 0.782]], "Si": [[3.684, 3.579, 7.712], [4.462, 11.071, 0.632], [9.465, 7.93, 1.286], [11.053, 0.029, 2.793], [9.347, 4.992, 5.03], [9.475, 5.181, 11.128], [2.37, 4.576, 2.734], [4.655, 6.231, 8.352], [5.478, 2.151, 5.726], [6.686, 9.768, 7.875]], "Ta": [[2.468, 8.402, 0.64], [6.249, 8.456, 1.247], [11.176, 10.317, 10.944], [3.851, 11.165, 7.083], [4.698, 5.584, 0.431], [8.325, 0.735, 9.611], [10.056, 2.122, 6.682], [5.354, 10.957, 3.753], [1.494, 1.702, 9.062], [10.518, 8.508, 7.916], [6.154, 4.943, 5.626], [9.152, 2.931, 2.25], [7.422, 6.955, 9.388], [8.612, 10.343, 5.026], [1.354, 4.907, 11.202], [1.732, 1.812, 4.602]], "Ti": [[5.347, 2.459, 10.476], [10.316, 7.987, 4.384], [2.496, 8.039, 7.161], [2.123, 7.51, 4.058]]}}, "structure_relaxed_by_dft": {"cubic_cell_side_angstrom": 11.347, "positions_angstrom": {"O": [[0.887, 0.42, 10.275], [4.402, 0.149, 2.191], [3.113, 10.178, 0.364], [9.293, 3.728, 0.526], [4.472, 3.452, 6.226], [1.129, 0.443, 3.459], [7.988, 8.526, 1.733], [4.16, 7.642, 0.323], [1.526, 3.154, 10.254], [9.585, 3.916, 6.256], [4.465, 10.328, 5.238], [5.067, 5.487, 4.372], [5.484, 6.083, 9.776], [6.991, 1.758, 10.375], [7.252, 10.994, 3.87], [5.483, 3.871, 0.171], [10.247, 1.386, 2.481], [9.338, 0.718, 5.699], [10.032, 9.161, 6.236], [10.397, 7.78, 2.526], [7.364, 10.192, 6.462], [10.928, 5.167, 10.418], [3.021, 0.631, 8.549], [6.786, 3.092, 5.571], [0.733, 8.313, 4.726], [7.47, 2.321, 2.328], [5.513, 9.127, 2.799], [4.631, 3.058, 8.864], [2.526, 3.245, 3.643], [7.827, 5.587, 5.165], [7.53, 10.477, 9.007], [5.722, 10.116, 0.308], [5.121, 10.094, 8.015], [0.001, 1.578, 7.923], [8.255, 5.248, 9.919], [8.512, 8.503, 4.428], [3.151, 7.444, 5.592], [3.126, 5.246, 10.615], [3.838, 7.624, 8.352], [8.799, 1.824, 8.173], [4.373, 1.097, 11.109], [9.93, 8.823, 0.052], [9.44, 4.116, 3.633], [1.244, 4.164, 1.558], [9.185, 7.342, 8.575], [1.167, 8.999, 10.648], [9.577, 0.331, 10.816], [10.294, 6.247, 5.031], [5.864, 5.845, 7.367], [6.775, 8.128, 7.97], [1.756, 5.789, 3.628], [5.129, 1.444, 4.318], [0.208, 2.345, 5.378], [5.337, 1.085, 6.896], [2.441, 9.768, 7.071], [1.459, 6.706, 0.504], [2.465, 8.468, 2.518], [3.663, 5.053, 1.936], [7.186, 7.952, 10.69], [2.216, 2.94, 7.606], [2.78, 0.959, 5.808], [10.556, 9.958, 8.947], [10.191, 10.395, 3.769], [0.081, 10.623, 1.393], [0.774, 7.543, 7.743], [6.086, 6.487, 1.321], [3.452, 5.183, 7.911], [9.228, 6.345, 0.74]], "Si": [[3.653, 3.597, 7.67], [4.42, 11.06, 0.622], [9.41, 7.877, 1.236], [11.042, 11.342, 2.774], [9.313, 4.966, 5.019], [9.417, 5.126, 11.047], [2.329, 4.584, 2.739], [4.606, 6.212, 8.38], [5.469, 2.158, 5.714], [6.67, 9.721, 7.836]], "Ta": [[2.448, 8.392, 0.646], [6.197, 8.43, 1.202], [11.141, 10.267, 10.87], [3.84, 11.108, 7.057], [4.686, 5.566, 0.423], [8.294, 0.722, 9.588], [10.025, 2.109, 6.667], [5.345, 10.921, 3.731], [1.513, 1.704, 9.05], [10.496, 8.461, 7.88], [6.121, 4.955, 5.642], [9.103, 2.881, 2.227], [7.382, 6.879, 9.292], [8.59, 10.29, 4.995], [1.33, 4.909, 11.171], [1.746, 1.795, 4.577]], "Ti": [[5.314, 2.458, 10.43], [10.29, 7.944, 4.323], [2.492, 8.005, 7.167], [2.151, 7.513, 4.072]]}}, "run_times": ["melt and quench on the learned potential PET-MAD-S 1.6 (with VASP's single points, to correct its pressure), 6 runs (98 to 102 atoms): 6,349 to 8,073 s each on 4 vCPUs (AMD EPYC).", "r²SCAN+rVV10 relaxation in VASP, 6 runs (98 to 102 atoms): 598 to 1,772 s each on 16 vCPUs (AMD EPYC, Intel Xeon).", "r²SCAN response to a field in VASP, 4 runs (98 atoms): 1,966 to 2,519 s each on 16 vCPUs (AMD EPYC).", "r²SCAN+rVV10 force constants in VASP, 4 runs (98 atoms): 497 to 1,247 s each on 16 vCPUs (AMD EPYC, Intel Xeon).", "r²SCAN+rVV10 elastic constants in VASP, 6 runs (98 to 102 atoms): 774 to 2,236 s each on 16 vCPUs (AMD EPYC, Intel Xeon).", "HSE06 levels in VASP, 4 runs (98 atoms): 189 to 272 s each on 16 vCPUs (AMD EPYC, Intel Xeon).", "r²SCAN optical spectrum in VASP, 4 runs (98 atoms): 435 to 930 s each on 16 vCPUs (AMD EPYC, Intel Xeon).", "r²SCAN response to a field in VASP (again, by damped steps, as the Born charges had missed their sum rule), 2 runs (98 atoms): 3,152 to 3,629 s each on 16 vCPUs (AMD EPYC)."]}